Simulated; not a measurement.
{"kind": "a ferroelectric domain wall's energy and its barrier to moving", "material": "Hf₀.₅Zr₀.₅O₂ (ordered, in planes that alternate along c)", "phase": "the polar orthorhombic phase (Pca2₁), with its long axis a, its polar and spacer layers of oxygen stacked along b, and its polar axis c. Its non-polar parent is taken as the cubic fluorite", "condition": "a bulk crystal strained across its polar axis, by +2% in both directions, with c relaxed, as in a film", "wall": "180° wall on (100), with the tetragonal pattern reversed and the polar layers in register", "domains": "B is A under the operation (a,b,−c) about a cation's site of the cubic fluorite. The tetragonal pattern is the oxygen columns' alternating shift along a.", "route": "As the wall moves, the threefold oxygens pass through the cations' plane, into the next tetrahedron along c.", "method": "Plane-wave PAW DFT at 0 K, with no applied field and no zero-point energy, in our DFT code, whose builds are named with the runs below. The main method is r²SCAN+rVV10, on whose forces the structures were relaxed. The periodic cell has 120 sites and two walls, and is 54 Å long. Its first two vectors are the single domain's, and its third was free, under that domain's own stress, so that the energies are enthalpies. The two domains were joined at a plane and relaxed, from 1 start. The learned potential PET-MAD then relaxed 15 shaken or shifted copies of one wall, and DFT tried 1 of the other forms that it found. The step is a climbing elastic band of 7 images, on which one wall moves by 2.68 Å to its next like place, everywhere at once. PET-MAD relaxed 2 starting paths, and DFT 1 of them, with steps that the potential proposed. For those starts and steps, a rough term for long-range electric fields was added to the potential. All that was done again in r²SCAN and PBEsol, each from its own relaxed crystal. The values in LDA and HSE06 are single points on the main method's structures, stretched to each one's own lattice, which tend to agree better than separate relaxations would. Our DFT code's energies are on a 4×4×1 k-mesh through Γ, where the relaxations had it shifted, at a cutoff of 540 eV (510 in HSE06). Its search for lower electronic states was on for each of those points, which were closed shells, without spin. A real wall moves far more easily, by small nuclei and with the help of heat.", "numerical_checks": "In a few early wurtzites and PbTiO₃, VASP's wall energies and barriers on the same structures lay within 3% of these. In 19 walls a search three times as wide changed no energy by over 0.1%, and lowered no barrier by over 3.4 mJ/m² (7%). In short cells of 17 wurtzites and PbTiO₃ the RPA's wall energies lay 3 to 14% over r²SCAN's, and its barriers within 9%. In AgI, CuI and CuBr its energies were 25 to 290% higher, and its barriers up to 41%. In nine fluorites its energies lay within 3%, but for the Pbca wall's, which were about 10 mJ/m² (35 to 71%) lower, and its barriers were up to 54% higher. In longer cells GaN's values moved by under 1%, and the energy and barrier of PbTiO₃'s 90° wall by 1.5 and 11%.", "series": ["The 180° wall on (100), with the tetragonal pattern reversed and the polar layers in register, moving so that the threefold oxygens pass through the cations' plane, into the next tetrahedron along c, in bulk Hf₀.₅Zr₀.₅O₂ (ordered, in planes that alternate along c) that is strained across its polar axis, changing the biaxial strain"], "lab_check": "No measured wall energy, barrier or binding energy was found for HfO₂ or ZrO₂, so these values are unchecked. Of the first twelve 180° walls calculated in Hf₀.₅Zr₀.₅O₂, the main method's lowest is the one that is locally Pbca, which is the one that has been imaged (PMC8814215). That is a weak test, since earlier calculations agree. A preprint's line scans find more La at two of HfO₂'s walls than in the domains (arXiv:2603.15041), and our mark, set beforehand, was that La paired with a vacancy binds by over 0.05 eV at more than half of the walls. It does so at four of the six that were calculated, one of them by only 0.07 eV, and the other two give no binding, since the vacancy hops. That too is weak, as it tests only a sign, and our rule for telling a hop was settled after those runs.", "wall_energy_mJ_per_m2": {"r²SCAN+rVV10": 334.0, "r²SCAN": 361.3, "PBEsol": 322.9, "LDA": 310.4, "HSE06": 389.8}, "barrier_to_one_step_mJ_per_m2": {"r²SCAN+rVV10": 24.3, "r²SCAN": 28.3, "PBEsol": 26.9, "LDA": 29.0, "HSE06": 25.8}, "agreement": "The methods agree on the sign of the wall's energy, and span 20% of the largest value. The methods agree on the sign of the barrier, and span 16% of the largest value.", "frame": "The wall lies in the xy plane, with the domain A above it and B below, and a step moves it upwards, so that B grows. From the non-polar parent, A's cations are shifted against its anions towards +x, and B's towards −x, and at a 90° wall both towards +z as well. A row is a line of atoms along x.", "in_r²SCAN+rVV10": {"single_domain": {"lattice_Å": {"a": 5.356, "b": 5.14, "c": 5.005}, "tensile_stress_GPa": {"a": 8.1, "b": 8.8, "c": 0.0}, "change_of_polarisation_as_the_wall_passes_by_Berry_phases_µC_per_cm2": 140.5}, "expansion_across_the_wall_pm": -11, "offset_of_A's_cation_lattice_from_B's_along_x_and_y_pm": [-15, -9], "rows_across_the_wall": {"columns": "element, height above the wall (Å), shift along x (Å) from the middle of its four cations in the cubic parent", "rows": ["O -6.6 0.554", "O -6.6 -0.002", "O -3.9 0.588", "O -3.9 0.001", "O -1.2 0.861", "O -1.2 -0.035", "O 1.5 -0.805", "O 1.5 0.037", "O 4.1 -0.580", "O 4.1 -0.002", "O 6.8 -0.552", "O 6.8 0.002"]}, "bonds_and_charges": {"about": "An ion's neighbours are the counter-ions within 1.27 times the mean of its three shortest bonds.", "in_a_domain": {"Hf": {"ions_by_number_of_neighbours": {"7": 2}, "shortest_mean_longest_bond_Å": [2.05, 2.164, 2.305], "least_and_most_Bader_charge": [2.73, 2.74]}, "Zr": {"ions_by_number_of_neighbours": {"7": 2}, "shortest_mean_longest_bond_Å": [2.048, 2.18, 2.323], "least_and_most_Bader_charge": [2.69, 2.69]}, "O": {"least_and_most_Bader_charge": [-1.36, -1.34]}}, "within_2.9_Å_of_the_wall": {"Hf": {"ions_by_number_of_neighbours": {"7": 3}, "shortest_mean_longest_bond_Å": [2.041, 2.167, 2.316], "least_and_most_Bader_charge": [2.72, 2.74]}, "Zr": {"ions_by_number_of_neighbours": {"7": 3}, "shortest_mean_longest_bond_Å": [2.052, 2.186, 2.422], "least_and_most_Bader_charge": [2.68, 2.7]}, "O": {"least_and_most_Bader_charge": [-1.36, -1.33]}}, "the_same_at_the_top_of_the_step": {"O": {"least_and_most_Bader_charge": [-1.36, -1.33]}, "Hf": {"ions_by_number_of_neighbours": {"6": 1, "7": 1}, "shortest_mean_longest_bond_Å": [2.046, 2.154, 2.272], "least_and_most_Bader_charge": [2.72, 2.73]}, "Zr": {"ions_by_number_of_neighbours": {"7": 2}, "shortest_mean_longest_bond_Å": [2.026, 2.188, 2.319], "least_and_most_Bader_charge": [2.68, 2.69]}}}, "step": {"wall's_area_in_the_cell_Å2": 25.7, "images'_energies_meV": [0, 18, 39, 13, -1, 4, 14, 8, 0], "share_of_the_step's_dipole_by_formal_charges": [0.0, 0.13, 0.29, 0.45, 0.57, 0.66, 0.78, 0.89, 1.0], "furthest_move": "O, by 0.77 Å", "field_that_would_tilt_every_image_below_the_start_to_first_order_MV_per_cm": 2.3}}, "in_r²SCAN": {"lattice_Å": {"a": 5.371, "b": 5.152, "c": 5.024}, "tensile_stress_GPa": {"a": 7.4, "b": 8.6, "c": 0.0}, "change_of_polarisation_as_the_wall_passes_by_Berry_phases_µC_per_cm2": 145.3}, "in_PBEsol": {"lattice_Å": {"a": 5.347, "b": 5.134, "c": 4.996}, "tensile_stress_GPa": {"a": 7.8, "b": 8.5, "c": 0.0}, "change_of_polarisation_as_the_wall_passes_by_Berry_phases_µC_per_cm2": 139.7}, "band_edges": {"about": "On the k-mesh, with the potentials lined up in the middles of the domains.", "r²SCAN+rVV10": {"gap_of_a_single_domain_eV": 4.488, "gap_of_the_cell_with_walls_eV": 4.428, "shifts_of_its_valence_and_conduction_edges_eV": [0.02, -0.04]}, "HSE06": {"gap_of_a_single_domain_eV": 5.593, "gap_of_the_cell_with_walls_eV": 5.514, "shifts_of_its_valence_and_conduction_edges_eV": [0.03, -0.05]}}, "structure_in_r²SCAN+rVV10": {"about": "The atoms within 5.5 Å of the plane where the domains were joined, in Å.", "cell": [[5.005, 0.0, 0.0], [0.0, 5.14, 0.0], [0.002, -0.182, 53.345]], "atoms": ["Hf 0.053 -0.041 -5.143", "Zr 2.555 2.696 -5.484", "O 1.299 3.696 -3.904", "O 3.809 3.728 -4.086", "O -0.589 0.960 -3.339", "O 1.866 0.953 -4.631", "Hf 0.075 2.706 -2.480", "Zr 2.526 -0.043 -2.824", "O 1.213 4.221 -1.281", "O 3.727 4.004 -1.393", "O -0.276 1.767 -0.656", "O 2.002 1.776 -2.002", "Hf -0.115 -0.094 0.166", "Zr 2.529 2.654 -0.168", "O 1.206 3.511 1.267", "O 3.725 3.686 1.396", "O 0.458 0.831 1.942", "O 2.790 0.774 0.612", "Hf -0.080 2.614 2.818", "Zr 2.377 -0.129 2.482", "O 1.140 4.006 3.893", "O 3.664 3.984 4.087", "O 0.587 1.584 4.576", "O 3.061 1.635 3.289", "Hf -0.091 -0.134 5.482", "Zr 2.406 2.602 5.143"]}, "run_times": ["r²SCAN+rVV10 relaxation of the unit cell in our DFT code, with starts or steps proposed by the learned potential PET-MAD, and its Berry phases, 2 runs (12 atoms): 55 to 82 s each on 8 vCPUs (AMD EPYC).", "r²SCAN+rVV10 relaxations and elastic bands of a clean wall in our DFT code, with starts or steps proposed by the learned potential PET-MAD and a rough term for long-range fields (120 atoms): 2,512 s on 16 vCPUs (AMD EPYC).", "r²SCAN+rVV10 single points in our DFT code, with a search for lower electronic states (120 atoms): 885 s on 16 vCPUs (AMD EPYC).", "LDA relaxation of the unit cell in our DFT code, with starts or steps proposed by the learned potential PET-MAD, and its Berry phases, 2 runs (12 atoms): 55 to 66 s each on 8 vCPUs (AMD EPYC).", "LDA single points in our DFT code, with a search for lower electronic states (120 atoms): 193 s on 16 vCPUs (Intel Xeon).", "HSE06 relaxation of the unit cell in our DFT code, with starts or steps proposed by the learned potential PET-MAD, 2 runs (12 atoms): 60 to 121 s each on 8 vCPUs (AMD EPYC).", "HSE06 single points in our DFT code, with a search for lower electronic states (120 atoms): 118 s on one H200.", "r²SCAN relaxation of the unit cell in our DFT code, with starts or steps proposed by the learned potential PET-MAD, and its Berry phases, 2 runs (12 atoms): 61 to 93 s each on 8 vCPUs (AMD EPYC).", "r²SCAN relaxations and elastic bands of a clean wall in our DFT code, with starts or steps proposed by the learned potential PET-MAD and a rough term for long-range fields (120 atoms): 2,380 s on 16 vCPUs (AMD EPYC).", "r²SCAN single points in our DFT code, with a search for lower electronic states (120 atoms): 900 s on 16 vCPUs (AMD EPYC).", "PBEsol relaxation of the unit cell in our DFT code, with starts or steps proposed by the learned potential PET-MAD, and its Berry phases, 2 runs (12 atoms): 62 to 85 s each on 8 vCPUs (AMD EPYC, Intel Xeon).", "PBEsol relaxations and elastic bands of a clean wall in our DFT code, with starts or steps proposed by the learned potential PET-MAD and a rough term for long-range fields (120 atoms): 2,304 s on 16 vCPUs (AMD EPYC).", "PBEsol single points in our DFT code, with a search for lower electronic states (120 atoms): 241 s on 16 vCPUs (AMD EPYC)."]}